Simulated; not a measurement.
{"formula": "Ba2MgAu", "space_group": "R3m", "property": "magnetic ground state among collinear orders", "method": {"name": "r²SCAN+rVV10", "program": "dft", "known_error": "On metals with no moment on V to Ni or in an f shell in our tests, it told rightly whether a magnet has a net moment or is an antiferromagnet in 4 of 7, gave moments to 7 of 18 that have no magnetic order, and made weak magnets' moments several times too large. Its competing phases and elements may have used any of our builds. Put on one zero, their energies agreed within 0.13 meV per atom in nine of ten, but about one magnetic run in fifty ended in another state."}, "notes": ["The moments are spins alone, and a site's is that within a sphere whose radius is about 0.4 of its atom's shortest bond.", "A label such as Ba2 counts that element's sites, in the structure's order.", "The values leave out spin–orbit coupling."], "caution": "Some of these results are doubtful; see the notes after them.", "values": {"magnetic_order": "antiferromagnetic", "kind_of_order_is_decided_in_this_method": true, "net_moment_μB_per_formula_unit": 0.0, "site_moments_μB": {"Ba2": [0.02, -0.02], "Mg": [0.01, -0.01], "Au": [0.01, -0.01]}, "list_of_orders": [{"order": "the ground state's order (spins opposed in all of the Au–Ba2 pairs at 6.74 Å)", "energy_meV_per_magnetic_atom": -2.5}, {"order": "parallel spins", "energy_meV_per_magnetic_atom": 0}, {"order": "spins opposed in 1/3 of the Ba1–Mg pairs at 3.55 Å", "energy_meV_per_magnetic_atom": 14.2}]}, "structure": {"cell": {"a": 4.76, "c": 25.268}, "sites": [["Ba", "3a", 0, 0, 0], ["Ba", "3a", 0, 0, 0.1794], ["Mg", "3a", 0, 0, 0.4226], ["Au", "3a", 0, 0, 0.7573]], "relaxed_in": "r²SCAN+rVV10", "starting_structure": "a calculated one from the Alexandria database"}, "ground_state": {"method": "r²SCAN+rVV10", "program": "dft", "energy_above_hull_meV_per_atom": 47}, "notes_on_the_results": {"notes": ["By their coarse meshes of k-points, the list's energies can be several meV off.", "Spins are parallel out to 8.24 Å, and opposed in all of the Au–Au pairs at 8.86 Å and in none at 9.52 Å. Each spin is spread over several atoms or lies between them. The spin density's absolute value adds up to 0.95 μB per formula unit, and the moments within atomic spheres, without their signs, to 0.04. The state that counts as parallel spins has a net moment of 0.21 μB per formula unit, though part of that state's own spin density is opposed, so that its absolute value adds up to 0.90. DFT often gives a metal weak moments that the real one lacks, so this one's may not be real.", "This is the lowest state found from ten collinear starts. The list's distances and energies, per Au, are from rougher runs with fewer k-points, on the structure relaxed from parallel spins. With the two compared states relaxed and with the full k-points, this state lies 7.0 meV per Au below parallel spins. Most of the moment lies outside the spheres of the atoms that count as magnetic, so these energies aren't couplings between those atoms' spins. The list leaves out the starts that lost their opposed spins, or that were compared only on other k-points, and some higher states."]}}